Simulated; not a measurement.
{"formula": "Sr3Fe2RuO9", "space_group": "P-3m1", "property": "relaxed structure and formation energy", "method": {"name": "r²SCAN+U (U = 2.5 eV on Fe)", "program": "dft", "known_error": "On oxides and halides with a U in our tests, it missed measured formation enthalpies by 0.03 eV per atom and volumes by 1% on average. Its competing phases and elements may have used any of our builds. Put on one zero, their energies agreed within 0.13 meV per atom in nine of ten, but about one magnetic run in fifty ended in another state."}, "notes": ["A learned potential took the relaxation's first steps, and DFT finished it. No distortion of lower symmetry was looked for, except any that an order of spins or orbitals brings, so the crystal may be unstable against one.", "The hull is built from a list of measured and predicted phases of these elements, in the same method. Most of those were relaxed by a learned potential and then loosely by DFT, which in a few left the potential's cell as it was.", "The energies of the metals with a U, and of O₂, F₂ and Cl₂, each have a shift that is fitted to measured formation enthalpies.", "The states at the Fermi level are averaged over about 0.1 eV.", "A label such as Sr1 counts that element's sites, in the structure's order.", "The formation energy is relative to fcc Sr (ferromagnetic in r²SCAN, unlike the real metal; the moments lower that metal by about 8 meV per Sr atom), Fe's fitted energy, hcp Ru and O₂'s fitted energy.", "The calculation leaves out spin–orbit coupling, which is strong on Ru, and can change or remove the moments, and with them the order and any gap.", "r²SCAN+U can choose the wrong magnetic order, or give one to a crystal that really has none."], "caution": "Some of these results are doubtful; see the notes after them.", "structure": {"cell": {"a": 5.513, "c": 6.772}, "sites": [["Sr", "1a", 0, 0, 0], ["Sr", "2d", "1/3", "2/3", 0.3293], ["Fe", "2d", "1/3", "2/3", 0.838], ["Ru", "1b", 0, 0, 0.5], ["O", "3e", 0.5, 0, 0], ["O", "6i", 0.1655, 0.8345, 0.665]], "relaxed_in": "r²SCAN+U (U = 2.5 eV on Fe)", "before_relaxation": {"source": "a calculated one from the Alexandria database", "space_group": "P-3m1", "cell": {"a": 5.611, "c": 6.89}, "sites": [["Sr", "1a", 0, 0, 0], ["Sr", "2d", "1/3", "2/3", 0.3252], ["Fe", "2d", "1/3", "2/3", 0.8425], ["Ru", "1b", 0, 0, 0.5], ["O", "3e", 0.5, 0, 0], ["O", "6i", 0.1647, 0.8353, 0.6621]]}}, "values": {"formation_energy_eV_per_atom": -2.255, "energy_above_hull_meV_per_atom": 17, "band_gap_eV": 0.0, "states_at_fermi_level_per_eV_per_atom": 0.07, "unenhanced_sommerfeld_coefficient_mJ_per_K2_per_mol_of_atoms": 0.17, "density_g_per_cm3": 5.77, "volume_Å3_per_atom": 11.88, "magnetic_order": "ferrimagnetic", "kind_of_order_is_decided_in_this_method": true, "net_moment_μB_per_formula_unit": 6.0, "dimensions_of_bonding": 3, "is_polar": false, "nearest_neighbours_Å": {"Fe–O": 1.93, "Ru–O": 1.94, "Sr–O": 2.74}, "neighbours": {"Sr1": "12 O at 2.76 Å [SrO₁₂ cuboctahedron]", "Sr2": "12 O (3 at 2.74, 6 at 2.76 and 3 at 2.78 Å) [SrO₁₂ cuboctahedron]", "Fe": "6 O (3 at 1.93 and 3 at 1.98 Å) [FeO₆ octahedron]", "Ru": "6 O at 1.94 Å [RuO₆ octahedron]", "O1": "2 Fe at 1.93 Å (180° apart) and 4 Sr (2 at 2.74 and 2 at 2.76 Å)", "O2": "1 Ru at 1.94 Å, 1 Fe at 1.98 Å (Ru–O–Fe 179°) and 4 Sr (3 at 2.76 and 1 at 2.78 Å)"}, "shortest_distances_of_other_pairs_Å": {"Sr–Fe": 3.33, "Sr–Ru": 3.39, "Fe–Fe": 3.87, "Sr–Sr": 3.89, "Fe–Ru": 3.92}, "lowest_mixture_of_other_formulas": [{"formula": "Sr2FeRuO6", "space_group": "I4/m", "share_of_atoms": 0.667, "formation_energy_eV_per_atom": -2.29, "structure_is_from": "our own calculations"}, {"formula": "SrFeO3", "space_group": "Pm-3m", "share_of_atoms": 0.333, "formation_energy_eV_per_atom": -2.236, "structure_is_from": "the Materials Project"}], "energy_above_that_mixture_meV_per_atom": 17}, "notes_on_the_results": {"notes": ["Through its 12 O, Sr1 shares faces with 6 Sr, 6 Fe and 2 Ru, and corners with 12 Sr. Through its 12 O, Sr2 shares faces with 6 Sr, 5 Fe and 3 Ru, and corners with 12 Sr. Through its 6 O, Fe shares faces with 8 Sr, and corners with 3 Fe (Fe–O–Fe 180°) and 3 Ru. Through its 6 O, Ru shares faces with 8 Sr, and corners with 6 Fe.", "Another structure of this formula, one from the Materials Project in space group P4/mmm, lies 20 meV per atom above the crystal.", "The relaxed crystal is itself among the listed phases, one from Alexandria.", "Occupations of the d shells' natural orbitals, out of 1 for each spin, with U = 2.5 eV on Fe: Fe, majority 1.00 × 3, 0.93 × 2 and minority 0.25 × 2, 0.15 × 3.", "The electrons with a U may settle in several states, and this is the lowest that a search found in this cell.", "It has no gap, as the valence and conduction bands overlap, by at least 0.67 eV.", "The crystal comes out as a metal with its U, which suits insulators: a U favours moments, and an order of charges or orbitals that would open a gap can be missed."]}, "run_times": {"relaxation_and_ground_state": ["The learned potential PET-OMat, first guess at the structure, which DFT may not use (15 atoms): 10 s on 4 vCPUs (Intel Xeon).", "r²SCAN+U single point, 10 runs (15 atoms): from 7 s (36 k-points, spin-polarised, light settings) to 30 s (135 k-points, spin-polarised, light settings) on 4 vCPUs (AMD EPYC), summing to 2.9 min.", "r²SCAN+U single point, 12 runs (spin-polarised): from 10 s (30 atoms, 72 k-points, light settings) to 30 s (15 atoms, 486 k-points) on 16 vCPUs (AMD EPYC), summing to 3.4 min.", "r²SCAN+U search for the lowest filling of the orbitals, 2 runs (15 atoms, 18 k-points, spin-polarised, light settings): 8 to 19 s each on 4 vCPUs (AMD EPYC).", "r²SCAN+U relaxation, 5 runs (spin-polarised): from 20 s (15 atoms, 288 k-points, 6 steps) to 42 s (30 atoms, 144 k-points, 9 steps) on 16 vCPUs (AMD EPYC), summing to 2.7 min.", "r²SCAN+U single point with band energies, 4 runs (15 atoms, 486 k-points, spin-polarised): from 15 s (bands at 9 k-points) to 38 s (bands at 131 k-points) on 16 vCPUs (AMD EPYC), summing to 1.9 min.", "Together these used 2.3 vCPU-hours."]}}